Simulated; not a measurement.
{"formula": "Na2Sr3PaSe6", "space_group": "C2/m", "property": "relaxed structure and formation energy", "method": {"name": "r²SCAN+rVV10", "program": "dft", "known_error": "On compounds of Pa to Cm in our tests, with or without rVV10, it missed over 50 measured formation enthalpies by 0.07 to 0.08 eV per atom and 147 volumes by 2.2% on average. Its competing phases and elements may have used any of our builds. Put on one zero, their energies agreed within 0.13 meV per atom in nine of ten, but about one magnetic run in fifty ended in another state."}, "notes": ["A learned potential took the relaxation's first steps, and DFT finished it. No distortion of lower symmetry was looked for, except any that an order of spins or orbitals brings, so the crystal may be unstable against one.", "The values with spin–orbit coupling rest on a further run, with no atom moved and the spins started along c. All the others leave it out. With Pa to Cm we haven't tested the coupling's effect on the formation energy against measurement, and it can differ much between functionals and between programs.", "The hull is built from a list of measured and predicted phases of these elements, in the same method. Most of those were relaxed by a learned potential and then loosely by DFT, which in a few left the potential's cell as it was.", "In our tests the cohesive energies of Th to Cm missed by up to 1 eV per atom.", "A label such as Sr1 counts that element's sites, in the structure's order.", "The formation energy is relative to bcc Na, fcc Sr (ferromagnetic in r²SCAN+rVV10, unlike the real metal; the moments lower that metal by about 8 meV per Sr atom), tetragonal Pa and trigonal Se.", "Our list of phases has no other structure of this formula, so none was compared.", "Few compounds of Pa have been made, so a missing competing phase is likelier than usual.", "A partly filled 5f shell has several states in r²SCAN, and a calculation can end in one that is up to 0.1 eV per atom above the lowest, with another gap and another ranking of the magnetic orders.", "The moments on protactinium are the spins alone, without the orbital moment, which opposes the spin and is usually as large or larger. The real moments on protactinium, and their order, may be quite different, or they may vanish.", "Protactinium has no stable isotope, so this crystal is radioactive.", "With spin–orbit coupling a gap in r²SCAN+rVV10 is usually too narrow, so it needn't be nearer the real one than the gap without.", "r²SCAN+rVV10 can choose the wrong magnetic order, or give one to a crystal that really has none."], "caution": "Some of these results are doubtful; see the notes after them.", "values": {"formation_energy_eV_per_atom": -1.965, "energy_above_hull_meV_per_atom": 19, "cohesive_energy_eV_per_atom": 4.56, "band_gap_eV": 0.97, "gap_is_direct": true, "least_direct_gap_eV": 0.97, "density_g_per_cm3": 4.98, "volume_Å3_per_atom": 28.16, "magnetic_order": "ferromagnetic", "kind_of_order_is_decided_in_this_method": false, "net_moment_μB_per_formula_unit": 1.0, "formation_energy_with_spin_orbit_eV_per_atom": -1.963, "band_gap_with_spin_orbit_eV": 0.81, "dimensions_of_bonding": 3, "is_polar": false, "nearest_neighbours_Å": {"Pa–Se": 2.88, "Na–Se": 3.04, "Sr–Se": 3.05}, "neighbours": {"Na": "6 Se (4 at 3.04 and 2 at 3.05 Å) [NaSe₆ octahedron, angles 84 to 94°]", "Sr1": "6 Se (4 at 3.05 and 2 at 3.20 Å) [SrSe₆ octahedron, angles 85 to 95°]", "Sr2": "6 Se (2 at 3.05, 2 at 3.09 and 2 at 3.15 Å) [SrSe₆ octahedron, angles 84 to 93°]", "Pa": "6 Se (2 at 2.88 and 4 at 2.90 Å) [PaSe₆ octahedron]", "Se1": "1 Pa at 2.88 Å, 2 Na at 3.04 Å and 3 Sr (2 at 3.09 and 1 at 3.20 Å)", "Se2": "1 Pa at 2.90 Å, 2 Na at 3.04 and 3.05 Å and 3 Sr (2 at 3.05 and 1 at 3.15 Å)"}, "lowest_mixture_of_other_formulas": [{"formula": "SrSe", "space_group": "Fm-3m", "share_of_atoms": 0.5, "formation_energy_eV_per_atom": -2.388, "structure_is_from": "the Materials Project"}, {"formula": "Na2PaSe3", "space_group": "C2/m", "share_of_atoms": 0.5, "formation_energy_eV_per_atom": -1.581, "structure_is_from": "OQMD"}], "energy_above_that_mixture_meV_per_atom": 19}, "structure": {"cell": {"a": 7.485, "b": 12.947, "c": 7.403, "beta": 109.6}, "sites": [["Na", "4g", 0, 0.1652, 0], ["Sr", "2c", 0, 0, 0.5], ["Sr", "4h", 0, 0.3289, 0.5], ["Pa", "2b", 0, 0.5, 0], ["Se", "4i", 0.2631, 0, 0.2371], ["Se", "8j", 0.2381, 0.3408, 0.237]], "relaxed_in": "r²SCAN+rVV10", "before_relaxation": {"source": "a calculated one from the Alexandria database", "space_group": "C2/m", "cell": {"a": 7.574, "b": 13.096, "c": 7.469, "beta": 109.74}, "sites": [["Na", "4g", 0, 0.1654, 0], ["Sr", "2c", 0, 0, 0.5], ["Sr", "4h", 0, 0.3292, 0.5], ["Pa", "2b", 0, 0.5, 0], ["Se", "4i", 0.2661, 0, 0.2361], ["Se", "8j", 0.2369, 0.3422, 0.2378]]}}, "notes_on_the_results": {"notes": ["Through its 6 Se, Na shares edges with 3 Na, 6 Sr and 3 Pa, and corners with 6 Sr. Through its 6 Se, each Sr shares edges with 4 Na, 6 Sr and 2 Pa, and corners with 4 Na and 2 Pa. Through its 6 Se, Pa shares edges with 6 Na and 6 Sr, and corners with 6 Sr.", "The magnetic order is undecided, since the lowest states are too close to rank with confidence. The spins lie 7.4 Å or more apart and hardly couple, so they would be paramagnetic at all but the lowest temperatures.", "The gap depends on the order: in r²SCAN+rVV10 and on the same k-points, another state, with opposed spins and no net moment, has a gap that is 0.07 eV wider.", "The band gap is direct, at the zone-boundary point k = (0, 1, 0). Both edges of the gap belong to the majority spin. The valence bands are as high at Γ, to within 0.01 eV. r²SCAN puts the filled 5f levels of protactinium too high and the empty ones too low, so the real gap may be much wider than r²SCAN's. Here k is in the reciprocal axes of the conventional cell."]}, "run_times": {"relaxation_and_ground_state": ["The learned potential PET-MAD, first guess at the structure, which DFT may not use (12 atoms): 16 s on 4 vCPUs (Intel Xeon).", "r²SCAN+rVV10 single point, 2 runs (12 atoms): 14 s (4×4×4 k-mesh, light settings) and 17 s (3×3×3 k-mesh, spin-polarised) on 4 vCPUs (Intel Xeon).", "r²SCAN+rVV10 single point, 10 runs (spin-polarised): from 9 s (12 atoms, 4×4×4 k-mesh, light settings) to 2.2 min (24 atoms, 90 k-points) on 16 vCPUs, summing to 5.4 min.", "r²SCAN+rVV10 relaxation (12 atoms, 4×4×4 k-mesh, spin-polarised, 4 steps): 26 s on 16 vCPUs (Intel Xeon).", "r²SCAN+rVV10 single point with band energies, 4 runs (12 atoms, spin-polarised): from 11 s (36 k-points, bands at 14 k-points) to 71 s (180 k-points, bands at 146 k-points) on 16 vCPUs, summing to 2.6 min.", "r²SCAN+rVV10+SOC single point with band energies, 2 runs (12 atoms, 36 k-points): 31 s (with a search for the band edges over many further k-points) and 37 s (bands at 14 k-points) on 16 vCPUs (Intel Xeon).", "Together these used 2.6 vCPU-hours."]}}